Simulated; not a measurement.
{"formula": "Na6Mn3Br14", "space_group": "P3", "property": "magnetic ground state among collinear orders", "method": {"name": "r²SCAN+U+rVV10 (U = 1.7 eV on Mn)", "program": "dft", "known_error": "On oxides and halides with a U in our tests, it told rightly whether a magnet has a net moment or is an antiferromagnet in 158 of 184, missed measured ordered moments by 0.3 μB on average, and gave an order to 10 of 11 that really have none. Its competing phases and elements may have used any of our builds. Put on one zero, their energies agreed within 0.13 meV per atom in nine of ten, but about one magnetic run in fifty ended in another state."}, "notes": ["The moments are spins alone, and a site's is that within a sphere whose radius is about 0.4 of its atom's shortest bond.", "A label such as Mn1 counts that element's sites, in the structure's order.", "In our tests on five chlorides and bromides, the gap in r²SCAN with a U was up to 1.5 eV too narrow."], "caution": "Some of these results are doubtful; see the notes after them.", "values": {"magnetic_order": "ferromagnetic", "kind_of_order_is_decided_in_this_method": false, "net_moment_μB_per_formula_unit": 13.0, "magnetisation_T": 0.22, "site_moments_μB": {"Mn1": 4.4, "Mn2": 4.41, "Mn3": 3.56, "Br5": -0.09, "Br6": -0.08}, "list_of_orders": [{"order": "parallel spins", "energy_meV_per_magnetic_atom": 0}, {"order": "spins opposed in none of the Mn2–Mn3 pairs at 6.23 Å, none of the Mn1–Mn1 pairs at 6.75 Å and all of the Mn1–Mn3 pairs at 6.86 Å", "energy_meV_per_magnetic_atom": 0.6}, {"order": "spins opposed in none of the Mn2–Mn3 pairs at 6.23 Å, all of the Mn1–Mn1 pairs at 6.75 Å and all of the Mn1–Mn3 pairs at 6.86 Å", "energy_meV_per_magnetic_atom": 0.7}, {"order": "spins opposed in all of the Mn2–Mn3 pairs at 6.23 Å, all of the Mn1–Mn1 pairs at 6.75 Å and all of the Mn1–Mn3 pairs at 6.86 Å", "energy_meV_per_magnetic_atom": 0.7}]}, "structure": {"cell": {"a": 10.75, "c": 6.753}, "sites": [["Na", "3d", 0.0616, 0.4668, 0], ["Na", "3d", 0.2467, 0.2074, 0.4973], ["Mn", "1a", 0, 0, 0.0866], ["Mn", "1b", "1/3", "2/3", 0.5962], ["Mn", "1c", "2/3", "1/3", 0.5197], ["Br", "1a", 0, 0, 0.719], ["Br", "1b", "1/3", "2/3", 0.2281], ["Br", "3d", 0.0394, 0.2303, 0.2395], ["Br", "3d", 0.1593, 0.7285, 0.7592], ["Br", "3d", 0.4571, 0.1818, 0.7356], ["Br", "3d", 0.5112, 0.3863, 0.3038]], "relaxed_in": "r²SCAN+U+rVV10 (U = 1.7 eV on Mn)", "starting_structure": "a calculated one from the Alexandria database"}, "ground_state": {"method": "r²SCAN+U+rVV10", "program": "dft", "energy_above_hull_meV_per_atom": 75}, "notes_on_the_results": {"notes": ["By their coarse meshes of k-points, the list's energies can be several meV off.", "The lowest orders that were compared lie within 1 meV per magnetic atom of each other, so in this method the crystal would order only below about 10 K, if at all, unless other pairs of spins couple more strongly.", "The magnetic order is undecided, since the lowest states are too close to rank with confidence. One of them has a net moment of 3.0 μB per formula unit, and the values are for another.", "This is the lowest state found from 16 collinear starts. The list's distances and energies, per Mn, are from rougher runs with fewer k-points, on the structure relaxed from parallel spins. With the full k-points, and relaxed only where that promised a gain, the best other state lies 0.6 meV per Mn higher. The gap depends on the order: in r²SCAN+U+rVV10 and on the same k-points, another state, with a net moment of 3.0 μB per formula unit, has a gap that is 0.08 eV wider. The list leaves out further states, from +0.7 up."]}}